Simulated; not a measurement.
{"formula": "Ba3YB24", "space_group": "P4/mmm", "property": "electric field gradients and quadrupole couplings", "method": {"name": "r²SCAN", "program": "dft", "known_error": "In our tests on 74 crystals, 83 quadrupole couplings of various elements lay typically 10% from the measured ones, and within 25% four times in five, though small ones can be far off."}, "notes": ["The gradients are for atoms at rest. Vzz is the tensor's principal value of largest size. A coupling is the size of eQVzz/h, for the isotope's tabulated quadrupole moment Q (Stone, IAEA, INDC(NDS)-0833, 2021). A site's number counts its element's sites in the structure's order."], "caution": "Some of these results are doubtful; see the notes after them.", "structure": {"cell": {"a": 4.217, "c": 16.887}, "sites": [["Ba", "1a", 0, 0, 0], ["Ba", "2g", 0, 0, 0.2514], ["Y", "1b", 0, 0, 0.5], ["B", "2h", 0.5, 0.5, 0.0521], ["B", "2h", 0.5, 0.5, 0.2008], ["B", "2h", 0.5, 0.5, 0.3045], ["B", "2h", 0.5, 0.5, 0.4517], ["B", "8t", 0.2023, 0.5, 0.3795], ["B", "8t", 0.2044, 0.5, 0.1264]], "relaxed_in": "r²SCAN", "starting_structure": "a guess, made by putting other elements into another crystal's structure, and relaxing or resizing it with learned potentials"}, "values": {"sites": {"Ba1": {"Vzz_1e21_V_per_m2": -0.25, "asymmetry": 0.0, "isotope": "137Ba", "quadrupole_coupling_size_MHz": 1.42, "highest_NQR_line_MHz": 0.712}, "Ba2": {"Vzz_1e21_V_per_m2": 0.23, "asymmetry": 0.0, "isotope": "137Ba", "quadrupole_coupling_size_MHz": 1.32, "highest_NQR_line_MHz": 0.662}, "Y": {"Vzz_1e21_V_per_m2": null}, "B1": {"Vzz_1e21_V_per_m2": -0.85, "asymmetry": 0.0, "Vzz_axis": "along c (towards a neighbouring B)", "isotope": "11B", "quadrupole_coupling_size_MHz": 0.832, "highest_NQR_line_MHz": 0.416}, "B2": {"Vzz_1e21_V_per_m2": -0.77, "asymmetry": 0.0, "Vzz_axis": "along c (towards a neighbouring B)", "isotope": "11B", "quadrupole_coupling_size_MHz": 0.752, "highest_NQR_line_MHz": 0.376}, "B3": {"Vzz_1e21_V_per_m2": -0.99, "asymmetry": 0.0, "Vzz_axis": "along c (towards a neighbouring B)", "isotope": "11B", "quadrupole_coupling_size_MHz": 0.971, "highest_NQR_line_MHz": 0.485}, "B4": {"Vzz_1e21_V_per_m2": -1.37, "asymmetry": 0.0, "Vzz_axis": "along c (towards a neighbouring B)", "isotope": "11B", "quadrupole_coupling_size_MHz": 1.35, "highest_NQR_line_MHz": 0.675}, "B5": {"Vzz_1e21_V_per_m2": -1.03, "asymmetry": 0.15, "Vzz_axis": "at right angles to c (towards a neighbouring B)", "isotope": "11B", "quadrupole_coupling_size_MHz": 1.01, "highest_NQR_line_MHz": 0.509}, "B6": {"Vzz_1e21_V_per_m2": -0.98, "asymmetry": 0.09, "Vzz_axis": "at right angles to c (towards a neighbouring B)", "isotope": "11B", "quadrupole_coupling_size_MHz": 0.963, "highest_NQR_line_MHz": 0.482}}}, "ground_state": {"method": "r²SCAN", "program": "dft", "energy_above_hull_meV_per_atom": 0, "magnetic_order": "none"}, "notes_on_the_results": {"notes": ["In 10²¹ V/m², Vzz comes out as −0.47 (asymmetry 0.00) at Y. That isn't given as a value, since it changes much with the k-points.", "By Löwdin's projections, B3's p orbital along the axis of Vzz holds 0.90 electrons, and the two across it 0.76 each on average; B4's p orbital along the axis of Vzz holds 0.94 electrons, and the two across it 0.79 each on average; B5's p orbital along the axis of Vzz holds 0.91 electrons, and the two across it 0.78 each on average. These counts move charge from anions to cations, so they compare only between sites with like neighbours, and to about 0.03 electron. In our tests an imbalance of under 0.2 electron followed the gradient poorly.", "At Ba1 and Ba2, a coarser mesh of k-points may change the gradient by up to a quarter, or by 0.04 × 10²¹ V/m² where it is small."]}, "run_times": {"this_property": ["r²SCAN single point with electric field gradients, 2 runs (28 atoms): 5 s (324 k-points) and 7 s (196 k-points) on 16 vCPUs (AMD EPYC).", "r²SCAN single point (28 atoms, 288 k-points): 7 s on 16 vCPUs (AMD EPYC).", "Together these used 5.1 vCPU-minutes."]}}